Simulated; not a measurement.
{"material": "AlN with Be on 18.8% of the cation sites and compensating vacancies on 6.25% of the N sites, stress-free", "series": ["AlN with 9 X on cation sites and 3 anion vacancies, in a cell of 48 formula units, stress-free: the element X changes", "AlN with 3n Be on cation sites and n anion vacancies, in a cell of 48 formula units, stress-free: the number n changes", "Wurtzites with 9 Be on cation sites and 3 anion vacancies, in a cell of 48 formula units, stress-free: the host changes"], "method": "Plane-wave PAW DFT in our DFT code, with static nuclei, in a neutral periodic cell of 48 formula units, Al39Be9N45. Structures were searched with the learned potential PET-MAD, which also proposed the steps, and relaxed on r²SCAN+rVV10's forces at the k-point (¼, ¼, ¼). Values in r²SCAN, PBEsol and LDA are each relaxed again in that functional, on its own lattice, and HSE06's are single points on the r²SCAN+rVV10 structures. Energies, gaps and charges are taken on four k-points that include Γ, after a search for lower electronic states, which also tries spin in the main method, and in the others if the gap is narrow. A gap is between the last filled and the first empty level there, a defect's included. The smooth cutoff is centred at 570 eV, or 510 eV in HSE06. The cell's size and c/a are free, and it keeps its hexagonal or cubic shape. The cations are in one fixed quasi-random arrangement. Coordinations are Hoppe's effective ones, with their weighted bond lengths. PET-MAD tried each compensating vacancy or guest anion on each site in turn, separately in each stress-free phase. The layered structure is the wurtzite's own cell, relaxed with each column's mean buckling held at zero, so it needn't be a minimum. Rock salt and zinc blende have a quasi-random arrangement of their own. Two cells' levels are lined up by the mean electrostatic potential at their N atoms. There is no vibrational, surface or interface energy.", "known_errors": ["The checks against measurements give mean differences, for r²SCAN+rVV10 unless another method is named. Our marks were set beforehand. A value's is in brackets, and changes between compositions or stresses have to be within 50% of their size, with 80% going the right way.", "The lattice constant a, against AlScN and GaScN films: 0.8% off on 13 values (mark 1%); the changes are 31% off; 9 of 9 go the right way. This met our marks.", "The ratio c/a, against AlScN, AlBN, GaScN and ZnMgO films: 0.9% off on 20 values (mark 1.5%); the changes are 33% off; 12 of 12 go the right way. This met our marks.", "The HSE06 gap, against AlScN, AlBN, AlYN and ZnMgO films: 12% off on 13 values (mark 10%); the changes are 39% off; 7 of 8 go the right way. This missed our marks.", "The dopant's share past which rock salt is lower than wurtzite, against where it first appears in films: 33% off on 4 values (mark 25%). This missed our marks. It's 49% against 35 to 40% in AlScN, 37% against 58% in ZnMgO, and 19% against 30% in AlCrN.", "Other dopants weren't checked, nor the effects of vacancies or strain.", "VASP's r²SCAN+rVV10 differs by 1% on 7 energies (of 339 meV per formula unit on average).", "In undoped crystals, on 33 energies (of 350 meV per formula unit on average), the differences from the RPA are 3% for r²SCAN+rVV10, 5% for r²SCAN, 9% for PBEsol, 6% for LDA and 4% for HSE06.", "A doped cell's stress-free phases are searched twice, the second time harder. So a lower form may remain.", "Another quasi-random arrangement of the dopants changed 36 energies between phases by 5% on average, and 27 meV per formula unit at most."], "energy_over_the_wurtzite_phase_meV_per_formula_unit": {"layered hexagonal (held flat)": {"r²SCAN+rVV10": 174.3, "r²SCAN": 184.9, "PBEsol": 147.6, "LDA": 144.3, "HSE06": 178.7, "methods_agree_on_the_sign": "yes"}, "rock salt": {"r²SCAN+rVV10": 300.8, "r²SCAN": 336.7, "PBEsol": 219.5, "LDA": 208.0, "HSE06": 299.2, "methods_agree_on_the_sign": "yes"}, "zinc blende": {"r²SCAN+rVV10": 104.1, "r²SCAN": 105.3, "PBEsol": 96.3, "LDA": 98.4, "HSE06": 110.2, "methods_agree_on_the_sign": "yes"}}, "lowest_of_these": {"r²SCAN+rVV10": "wurtzite", "r²SCAN": "wurtzite", "PBEsol": "wurtzite", "LDA": "wurtzite", "HSE06": "wurtzite"}, "changes": {"from": "AlN, stress-free", "the layered hexagonal (held flat) phase's energy over the wurtzite phase's, in meV per formula unit": {"r²SCAN+rVV10": -43.1, "r²SCAN": -42.5, "PBEsol": -37.1, "LDA": -36.9, "HSE06": -37.2, "methods_agree_on_the_sign": "yes"}, "the rock salt phase's energy over the wurtzite phase's, in meV per formula unit": {"r²SCAN+rVV10": -0.1, "r²SCAN": -5.5, "PBEsol": 10.8, "LDA": 14.0, "HSE06": 8.8, "methods_agree_on_the_sign": "no"}, "the zinc blende phase's energy over the wurtzite phase's, in meV per formula unit": {"r²SCAN+rVV10": 56.2, "r²SCAN": 57.0, "PBEsol": 51.8, "LDA": 53.3, "HSE06": 57.9, "methods_agree_on_the_sign": "yes"}, "the wurtzite phase's gap, in eV": {"r²SCAN+rVV10": -2.42, "r²SCAN": -2.31, "PBEsol": -2.0, "LDA": -2.29, "HSE06": -2.3, "methods_agree_on_the_sign": "yes"}, "the wurtzite phase's last filled and first empty levels, in eV": {"HSE06": [0.19, -2.11]}}, "phases": {"wurtzite": {"search": "PET-MAD relaxed 211 starts, of which 207 kept this phase, and r²SCAN+rVV10 refined 5.", "r²SCAN+rVV10": {"a_A": 3.086, "c_A": 4.907, "c_over_a": 1.59, "mean_u": 0.387, "least_and_most_buckling_of_a_column_A": [0.03, 0.77], "volume_per_cation_site_A3": 20.23, "by_element": {"Al": {"coordination": 3.9, "bond_A": 1.878, "bader_charge_e": 2.49}, "Be": {"coordination": 3.1, "bond_A": 1.709, "bader_charge_e": 1.72}, "N": {"coordination": 3.8, "bond_A": 1.841, "bader_charge_e": -2.51}}}, "r²SCAN": {"a_A": 3.09, "c_A": 4.914}, "PBEsol": {"a_A": 3.094, "c_A": 4.915}, "LDA": {"a_A": 3.069, "c_A": 4.875}, "gap_eV": {"r²SCAN+rVV10": 2.47, "r²SCAN": 2.59, "PBEsol": 2.11, "LDA": 2.13, "HSE06": 3.33}, "lowest_sites_found": [{"what": "anion vacancy", "bonded_sites": ["Al", "Be", "Be", "Be"], "nearest_dopant_A": 1.9, "nearest_vacancy_A": 5.3}, {"what": "anion vacancy", "bonded_sites": ["Al", "Al", "Be", "Be"], "nearest_dopant_A": 1.9, "nearest_vacancy_A": 5.3}, {"what": "anion vacancy", "bonded_sites": ["Al", "Al", "Be", "Be"], "nearest_dopant_A": 1.9, "nearest_vacancy_A": 5.3}]}, "layered hexagonal (held flat)": {"r²SCAN+rVV10": {"a_A": 3.266, "c_A": 4.077, "c_over_a": 1.248, "mean_u": 0.5, "least_and_most_buckling_of_a_column_A": [0.0, 0.0], "volume_per_cation_site_A3": 18.83, "by_element": {"Al": {"coordination": 4.5, "bond_A": 1.925, "bader_charge_e": 2.52}, "Be": {"coordination": 3.3, "bond_A": 1.768, "bader_charge_e": 1.73}, "N": {"coordination": 4.5, "bond_A": 1.896, "bader_charge_e": -2.53}}}, "r²SCAN": {"a_A": 3.27, "c_A": 4.083}, "PBEsol": {"a_A": 3.276, "c_A": 4.083}, "LDA": {"a_A": 3.251, "c_A": 4.042}, "gap_eV": {"r²SCAN+rVV10": 1.87, "r²SCAN": 1.95, "PBEsol": 1.45, "LDA": 1.5, "HSE06": 2.61}, "last_filled_and_first_empty_levels'_shifts_from_the_wurtzite_phase_eV": {"HSE06": [0.82, 0.1]}}, "rock salt": {"search": "PET-MAD relaxed 211 starts, of which 211 kept this phase, and r²SCAN+rVV10 refined 16.", "r²SCAN+rVV10": {"a_A": 4.023, "volume_per_cation_site_A3": 16.27, "by_element": {"Al": {"coordination": 5.5, "bond_A": 1.994, "bader_charge_e": 2.53}, "Be": {"coordination": 3.3, "bond_A": 1.757, "bader_charge_e": 1.74}, "N": {"coordination": 5.2, "bond_A": 1.949, "bader_charge_e": -2.54}}}, "r²SCAN": {"a_A": 4.029}, "PBEsol": {"a_A": 4.028}, "LDA": {"a_A": 3.994}, "gap_eV": {"r²SCAN+rVV10": 2.69, "r²SCAN": 2.76, "PBEsol": 2.09, "LDA": 2.17, "HSE06": 3.36}, "last_filled_and_first_empty_levels'_shifts_from_the_wurtzite_phase_eV": {"HSE06": [0.79, 0.83]}, "lowest_sites_found": [{"what": "anion vacancy", "bonded_sites": ["Al", "Al", "Al", "Be", "Be", "Be"], "nearest_dopant_A": 2.0, "nearest_vacancy_A": 2.8}, {"what": "anion vacancy", "bonded_sites": ["Al", "Al", "Al", "Al", "Be", "Be"], "nearest_dopant_A": 2.0, "nearest_vacancy_A": 2.8}, {"what": "anion vacancy", "bonded_sites": ["Al", "Al", "Al", "Al", "Be", "Be"], "nearest_dopant_A": 2.0, "nearest_vacancy_A": 2.8}]}, "zinc blende": {"search": "PET-MAD relaxed 211 starts, of which 211 kept this phase, and r²SCAN+rVV10 refined 7.", "r²SCAN+rVV10": {"a_A": 4.329, "volume_per_cation_site_A3": 20.29, "by_element": {"Al": {"coordination": 3.8, "bond_A": 1.874, "bader_charge_e": 2.48}, "Be": {"coordination": 3.3, "bond_A": 1.732, "bader_charge_e": 1.72}, "N": {"coordination": 3.9, "bond_A": 1.845, "bader_charge_e": -2.49}}}, "r²SCAN": {"a_A": 4.335}, "PBEsol": {"a_A": 4.338}, "LDA": {"a_A": 4.303}, "gap_eV": {"r²SCAN+rVV10": 2.01, "r²SCAN": 2.11, "PBEsol": 1.64, "LDA": 1.65, "HSE06": 2.79}, "last_filled_and_first_empty_levels'_shifts_from_the_wurtzite_phase_eV": {"HSE06": [0.15, -0.39]}, "lowest_sites_found": [{"what": "anion vacancy", "bonded_sites": ["Al", "Al", "Be", "Be"], "nearest_dopant_A": 1.9, "nearest_vacancy_A": 4.3}, {"what": "anion vacancy", "bonded_sites": ["Al", "Al", "Be", "Be"], "nearest_dopant_A": 1.9, "nearest_vacancy_A": 4.3}, {"what": "anion vacancy", "bonded_sites": ["Al", "Al", "Be", "Be"], "nearest_dopant_A": 1.9, "nearest_vacancy_A": 5.3}]}}, "r²SCAN+rVV10_structure_of_the_wurtzite_phase": {"cell_A": [[9.257, 0.0, 0.0], [0.0, 10.689, 0.0], [0.0, 0.0, 9.814]], "fractional_positions": {"Al": "0.0011 0.9989 0.0013; 0.1684 0.2473 0.0034; 0.0026 0.1661 0.2523; 0.1664 0.4203 0.2505; 0.0076 0.9977 0.5013; 0.1732 0.2502 0.4983; 0.9992 0.1615 0.7513; 0.1383 0.4028 0.7601; 0.9929 0.5032 0.0090; 0.1698 0.7522 0.0061; 0.9985 0.6663 0.2548; 0.1724 0.9112 0.2536; 0.0058 0.5027 0.4960; 0.1752 0.7486 0.5031; 0.0036 0.6703 0.7543; 0.1708 0.9176 0.7530; 0.4990 0.2407 0.9988; 0.3340 0.1600 0.2524; 0.4688 0.4046 0.2611; 0.4971 0.2486 0.5046; 0.3354 0.1623 0.7540; 0.3324 0.4998 0.9943; 0.4980 0.7139 0.0293; 0.4987 0.9189 0.2539; 0.4913 0.7374 0.4870; 0.4918 0.9183 0.6640; 0.8338 0.2527 0.0058; 0.6702 0.1713 0.2498; 0.6740 0.0038 0.4923; 0.8349 0.2496 0.4983; 0.6671 0.1608 0.7557; 0.8361 0.4126 0.7414; 0.6621 0.4980 0.9252; 0.8279 0.7527 0.0083; 0.8350 0.9168 0.2491; 0.6641 0.4994 0.4988; 0.8347 0.7505 0.5007; 0.6562 0.6753 0.7437; 0.8282 0.9167 0.7562", "Be": "0.2942 0.0172 0.0179; 0.3195 0.0063 0.4995; 0.5294 0.3881 0.7599; 0.3267 0.6660 0.2595; 0.3303 0.5050 0.4549; 0.3350 0.7113 0.7676; 0.7062 0.0203 0.0221; 0.8735 0.3976 0.2719; 0.6688 0.7067 0.2736", "N": "0.0034 0.9995 0.1930; 0.1700 0.2516 0.1941; 0.0033 0.1670 0.4441; 0.1767 0.4197 0.4441; 0.9984 0.9963 0.6953; 0.1682 0.2491 0.6927; 0.9998 0.1682 0.9436; 0.1632 0.4178 0.9425; 0.9926 0.4956 0.1994; 0.1710 0.7440 0.1958; 0.0022 0.6693 0.4467; 0.1748 0.9173 0.4444; 0.0003 0.5020 0.6898; 0.1751 0.7477 0.6989; 0.9971 0.6690 0.9473; 0.1730 0.9203 0.9460; 0.3350 0.9977 0.1831; 0.5010 0.2515 0.1902; 0.3353 0.1619 0.4424; 0.4929 0.4199 0.4440; 0.3266 0.0042 0.6826; 0.5016 0.2508 0.6966; 0.3308 0.1578 0.9459; 0.4935 0.4094 0.9288; 0.3349 0.5059 0.1860; 0.5052 0.7472 0.2081; 0.3285 0.6555 0.4353; 0.4988 0.9165 0.4555; 0.4874 0.7474 0.6860; 0.3360 0.6683 0.9347; 0.6679 0.0031 0.1902; 0.8374 0.2591 0.1976; 0.6666 0.1705 0.4407; 0.8348 0.4174 0.4407; 0.6660 0.9992 0.6868; 0.8338 0.2466 0.6913; 0.6708 0.1601 0.9484; 0.8340 0.4165 0.9365; 0.8250 0.7468 0.1991; 0.6684 0.6649 0.4397; 0.8378 0.9174 0.4408; 0.6585 0.4956 0.7071; 0.8309 0.7494 0.6945; 0.6623 0.6685 0.9402; 0.8253 0.9208 0.9492"}}, "run_times": ["one phase's search with PET-MAD, and its r²SCAN+rVV10 relaxations in our DFT code, 6 runs (93 atoms): 413 to 3,151 s each on 8 vCPUs (AMD EPYC, AMD EPYC 9755).", "one route's r²SCAN+rVV10 relaxations and elastic bands in our DFT code, with starts and steps from PET-MAD (93 atoms): 437 s on 8 vCPUs (AMD EPYC 9755).", "r²SCAN+rVV10 single points in our DFT code, with a search for lower electronic states and Bader charges (93 atoms): 389 s on 8 vCPUs (Intel Xeon Platinum 8488C).", "the phases, bands and saddle relaxed again in r²SCAN, in our DFT code, with steps from PET-MAD (93 atoms): 86 s on 8 vCPUs (AMD EPYC 9755).", "r²SCAN single points in our DFT code, with a search for lower electronic states (93 atoms): 42 s on 8 vCPUs (AMD EPYC 9755).", "the phases, bands and saddle relaxed again in PBEsol, in our DFT code, with steps from PET-MAD (93 atoms): 118 s on 8 vCPUs (Intel Xeon 6975P-C).", "PBEsol single points in our DFT code, with a search for lower electronic states (93 atoms): 29 s on 8 vCPUs (AMD EPYC 9755).", "the phases, bands and saddle relaxed again in LDA, in our DFT code, with steps from PET-MAD (93 atoms): 90 s on 8 vCPUs (AMD EPYC 9755).", "LDA single points in our DFT code, with a search for lower electronic states (93 atoms): 32 s on 8 vCPUs (AMD EPYC 9755).", "HSE06 single points in our DFT code, with a search for lower electronic states (93 atoms): 19 s on one H100."]}